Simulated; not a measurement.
{"formula": "TaSe2", "space_group": "P6_3mc", "property": "vacancy", "of": {"defect": "Se vacancy", "charge": 0}, "method": {"name": "r²SCAN+rVV10 supercell, relaxed in a fixed cell", "program": "dft", "known_error": "In 25 pure metals the vacancy's energy was 0.3 eV from the measured one on average and up to 1.1 eV off; no alloy or metallic compound was checked, and of magnetic compounds only two oxides, whose O vacancies were 0.3 and 0.9 eV too high."}, "notes": ["Those differ slightly, which adds to the error of any difference between the runs, and can by itself fail a check.", "An element's sites are numbered in the order in which the structure lists them.", "The values leave out spin–orbit coupling.", "The remaining notes are on the crystal's structure and ground state.", "The magnetic orders were compared without spin–orbit coupling, which is strong on Ta, and can change which is lowest."], "caution": "The crystal's structure or ground state is in some doubt; see the notes after the results.", "values": {"formation_energy_with_its_atom_put_in_its_element_eV": null, "element_as": null, "change_of_net_moment_muB": null}, "structure": {"cell": {"a": 3.455, "c": 25.884}, "sites": [["Ta", "2b", "1/3", "2/3", 0], ["Ta", "2b", "1/3", "2/3", 0.2492], ["Se", "2a", 0, 0, 0.0642], ["Se", "2a", 0, 0, 0.4356], ["Se", "2b", "1/3", "2/3", 0.685], ["Se", "2b", "1/3", "2/3", 0.8136]], "relaxed_in": "r²SCAN+rVV10", "starting_structure": "a calculated one from the Materials Project"}, "ground_state": {"method": "r²SCAN+rVV10", "program": "dft", "energy_above_hull_meV_per_atom": 0, "magnetic_order": "ferromagnetic", "kind_of_order_is_decided_in_this_method": false}, "notes_on_the_results": {"notes": ["Its energy isn't settled. It changes the moments of atoms over 5.1 Å away by up to 0.3 μB, so the supercell has left the crystal's magnetic state. In a supercell of 108 atoms that repeats every 10.4 Å, the calculation gave 2.25 eV for the vacancy on Se3, against trigonal Se (space group P3_121). The cell's net moment changed by −5.88 μB. A lone vacancy's energy in this crystal may be very different, so nothing here counts as a value. A learned potential (PET-OMat) gave DFT its first guess.", "The remaining notes are on the crystal's structure and ground state.", "The magnetic order is undecided, since the lowest states are too close to rank with confidence. DFT often gives a metal weak moments that the real one lacks, so this one's may not be real.", "Spin–orbit coupling takes the ground state's density of states at the Fermi level from 0.45 to 0.61 per eV per atom. So large a change may come from a sharp peak, and is then unreliable.", "Spin–orbit coupling takes the ground state's largest spin moment from 0.41 to 0.27 μB."]}, "run_times": {"this_property": ["The learned potential PET-OMat, relaxations of a supercell with a vacancy (107 atoms, 4 defect positions): 66 s on 16 vCPUs (Intel Xeon).", "r²SCAN+rVV10 relaxation in a fixed cell, 5 runs (107 atoms, 18 k-points, spin-polarised): from 12 min (6 steps) to 25 min (11 steps) on 16 vCPUs (AMD EPYC), summing to 98 min.", "r²SCAN+rVV10 relaxation in a fixed cell, 2 runs (107 atoms, 18 k-points, spin-polarised, 6 steps): 3.8 to 4.1 h each on 16 vCPUs (AMD EPYC).", "r²SCAN+rVV10 single point, 5 runs (spin-polarised): from 41 s (12 atoms, 972 k-points) to 11 min (107 atoms, 18 k-points) on 16 vCPUs (AMD EPYC), summing to 36 min.", "r²SCAN+rVV10 single point (12 atoms, 162 k-points, spin-polarised): 53 s on 4 vCPUs (AMD EPYC).", "r²SCAN+rVV10 relaxation in a fixed cell, 2 runs (18 k-points, spin-polarised): 6.8 min (108 atoms, 4 steps) and 20 min (107 atoms, 14 steps) on 16 vCPUs (AMD EPYC).", "r²SCAN+rVV10 single point, 4 runs (107 atoms, 108 k-points, spin-polarised): 13 to 16 min each on 16 vCPUs (AMD EPYC), summing to 55 min.", "Together these used 184 vCPU-hours.", "Its runs, timed or not, include those on the perfect crystal, but not any shared ones behind its element's energy."]}}